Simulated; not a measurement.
{"formula": "C5H11F3N2", "space_group": "P-1", "property": "orbital make-up of the electronic states", "method": {"name": "r²SCAN+rVV10, with Löwdin's projections of the states", "program": "our DFT code", "known_error": "In our tests on 61 crystals, our DFT code and VASP agreed within 0.05 eV on a centre and 1 point on a share nine times in ten, but another choice of orbitals often changes a share by 10 to 60% of itself, and typically moves a centre by 0.1 eV, or by 0.3 for an early metal's d and 0.7 for a metal's p."}, "notes": ["Our DFT code projects the states on free atoms' orbitals, made orthogonal by Löwdin's method, and our own script averages over energy, so counts and shares are approximate.", "A shell's centre is the mean energy of the middle 80% of its filled states, over all its element's atoms, and its marks are the means around their 10% and 90% points. Its count includes its share of the bonds, so a formally empty shell has one too.", "Energies are from the valence-band top, and states are counted down to −12 eV. A shell may have gaps between its marks, so its centre is a mean and needn't be a level. Weight in a distant band can pull a mark far out, and the centre too.", "The shares of the highest filled and the lowest empty state are means over any states that are degenerate with them. Those within 0.3 eV can differ, since a flatter band nearby can outweigh that state.", "The rest of the states lies in shells that aren't named, such as most elements' outer s, or in no orbital, as between the atoms.", "The remaining notes are on the crystal's structure and ground state.", "In a crystal of molecules, the gap in r²SCAN+rVV10 was typically 35 to 45% narrower than by G₀W₀ in our tests."], "caution": "Some of these results are doubtful; see the notes after them.", "values": {"filled_shells": {"C 2p": {"electrons_per_atom": 2.9, "centre_eV": -4.72, "lower_mark_eV": -8.7, "upper_mark_eV": -0.7}, "H 1s": {"electrons_per_atom": 0.6, "centre_eV": -5.66, "lower_mark_eV": -10.3, "upper_mark_eV": -3.1}, "N 2p": {"electrons_per_atom": 3.1, "centre_eV": -5.72, "lower_mark_eV": -10.6, "upper_mark_eV": -1.2}, "F 2p": {"electrons_per_atom": 5.7, "centre_eV": -2.85, "lower_mark_eV": -6.4, "upper_mark_eV": -1.9}}, "shares_within_0.3_eV_of_the_valence_band_top_percent": {"C 2p": 91, "N 2p": 6, "F 2p": 1, "H 1s": 1}, "shares_within_0.3_eV_of_the_conduction_band_bottom_percent": {"C 2p": 54, "N 2p": 34, "H 1s": 6, "the rest": 6}, "shares_of_the_highest_filled_state_percent": {"C 2p": 90, "N 2p": 8, "F 2p": 1, "H 1s": 1}, "shares_of_the_lowest_empty_state_percent": {"C 2p": 53, "N 2p": 34, "H 1s": 6, "the rest": 6}}, "structure": {"cell": {"a": 6.925, "b": 8, "c": 8.05, "alpha": 101.41, "beta": 112.71, "gamma": 112.95}, "sites": [["C", "2i", 0.0025, 0.1189, 0.2251], ["C", "2i", 0.1731, 0.3738, 0.5547], ["C", "2i", 0.2358, 0.4914, 0.3426], ["C", "2i", 0.3472, 0.6488, 0.5162], ["C", "2i", 0.404, 0.6894, 0.8531], ["H", "2i", 0.0971, 0.9812, 0.7258], ["H", "2i", 0.1064, 0.7721, 0.1538], ["H", "2i", 0.1209, 0.8932, 0.917], ["H", "2i", 0.1362, 0.0843, 0.2155], ["H", "2i", 0.1106, 0.2735, 0.6188], ["H", "2i", 0.2184, 0.483, 0.2017], ["H", "2i", 0.2745, 0.6173, 0.8967], ["H", "2i", 0.4348, 0.8371, 0.869], ["H", "2i", 0.4512, 0.8068, 0.5593], ["H", "2i", 0.4229, 0.2992, 0.0558], ["H", "2i", 0.457, 0.0884, 0.6746], ["N", "2i", 0.129, 0.3221, 0.3703], ["N", "2i", 0.3055, 0.5722, 0.6458], ["F", "2i", 0.0713, 0.311, 0.8877], ["F", "2i", 0.331, 0.8817, 0.1903], ["F", "2i", 0.2933, 0.0579, 0.5722]], "relaxed_in": "r²SCAN+rVV10", "starting_structure": "a measured one from the Crystallography Open Database"}, "ground_state": {"method": "r²SCAN+rVV10", "program": "our DFT code", "energy_above_hull_meV_per_atom": 186, "magnetic_order": "none"}, "notes_on_the_results": {"notes": ["What a shell has below the lowest energy that is counted, as in the 2s bands of N, O and F, is left out, so its count can be short. That limit may run through a band here, so the marks and centres of H 1s and N 2p may depend on it.", "The remaining notes are on the crystal's structure and ground state.", "The crystal's relaxation moved far from the starting structure.", "Its volume ends 8% smaller than in the measured structure from which it began. The calculation leaves out thermal and zero-point expansion."]}, "run_times": {"this_property": ["Our DFT code, r²SCAN+rVV10 single point with density of states (42 atoms, 80 k-points, 720-point k-mesh for the density of states): 2.2 min on 16 vCPUs (Intel Xeon)."]}}